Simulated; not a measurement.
{"subject": "A step of wet etching: the Ge–O bond of GeH(GeH₃)₂–OH, attacked in water by H₃PO₄, with 3 further water molecules", "context": "The cluster is a free molecule that stands for one site of germanium, with no lattice to hold it. The etchant is met in hot phosphoric acid. Clusters and etchants are crossed systematically, so this needn't be a workable etch, and one step's rate isn't a film's etch rate.", "cluster_smiles": "[GeH3][GeH:1]([GeH3])[OH:2]", "etchant_smiles": "[OH:3]P(O)(O)=O", "numbered_atoms": "1 is the centre, 2 leaves it, and 3 or an atom like it attacks. Protons on N, O, S and halogens are free to move, so the names are of the starting forms.", "total_charge": 0, "method": {"search": "A learned potential (OrbMol-v2), with a correction for the solvent that we fitted to DFT, searched at random for the complexes, intermediates and saddles, with protons passing directly or by way of the other molecules. It kept only paths on which the named etchant breaks the named bond, though a water may bind the centre too, and which leave the cluster's other bonds whole. So an attack by another of the molecules, on another bond or on a capping group may be faster. Most of that search ran on a quicker network that we taught to copy the potential, which then refined the lowest. All structures are closed shells, so no path by way of radicals, or of the solid's own electrons and holes, was searched.", "structures_and_vibrations": "B3LYP-D4 in PySCF, in a C-PCM continuum of water with SMD's radii (but at least 2 Å for metals), then converged the lowest candidates, followed each saddle downhill to both its ends by relaxations in short steps, and gave the vibrations, by differences of its forces. Its basis is def2-SVP on H to F, and def2-TZVP on heavier atoms without the main groups' f functions, with diffuse functions on N, chalcogens and halogens. Every structure, vibration and energy here is from DFT or beyond. ", "energies": "Final energies are single points by PySCF, in the def2-TZVPD basis with density fitting, in SMD's continuum of water at 25 °C, with SMD18's radii for Br and I and at least 2 Å for each metal. Elements past Kr have def2's scalar-relativistic core potentials, and there is no other relativity, no spin–orbit coupling and no counterpoise correction. The second continuum is C-PCM, with 1.2 times the van der Waals radii (1.32 Å for H, and at least 2.4 Å for metals) and no surface tensions. The values in a vacuum are on the same structures. There most ions with two or more negative charges don't bind their last electrons, which only the basis holds in. CCSD(T) is a composite estimate of its basis limit in a vacuum, with ωB97M-V's solvation energy added: Hartree–Fock in quadruple zeta, MP2's correlation extrapolated from triple and quadruple zeta (both by PySCF), and Psi4's DLPNO-CCSD(T) less its local MP2 in triple zeta, with its normal cut-offs, but for a tight one on pairs and looser ones on triples. The bases are jun-cc-pV(n+d)Z for H, B to F and Al to Cl, cc-pwCVnZ for the d block, and aug-cc-pwCVnZ less its highest diffuse shell for the heavier p block, with core potentials from Cu on. The d block's outer cores and the heavier p block's d shells are correlated, and other cores are frozen. On 14 small reactions of ours, the local approximation was 0.014 eV (0.6% of their mean size) from canonical CCSD(T) on average, and at most 0.04 eV (3%), and bound every complex a little too weakly.", "charges_and_bond_orders": "Charges, Wiberg's bond orders (both in intrinsic atomic orbitals) and frontier levels are ωB97M-V's in SMD. Atoms are numbered by their lines in that point's own structure, and angles are in degrees.", "free_energies": "A free energy adds to each method's energy the zero-point and thermal terms of a rigid rotor and harmonic oscillator, with Grimme's free-rotor entropy for soft modes, at 1 mol/L. Each state is the lowest arrangement that was found for it, with no symmetry number or entropy of conformers, so values are for one bond. Changes of conformer and of hydrogen bonds, the moves of protons away from an intermediate's centre or within the reactants' and products' complexes, and a metal's uptake of water are all taken to be fast.", "barriers_and_rates": "The barrier is the largest rise in free energy along the path, from the separate reactants, their complex, or any intermediate that is reached before that rise's top. B3LYP-D4, with estimated thermal terms, judges which minima off the path are so reached. But where such a minimum seemed deep enough to raise the barrier, and its way in lay within about 30 kJ/mol of that top, ωB97M-V at 25 °C settles it for all methods. Every method's barrier is along the path that is lowest by ωB97M-V, which needn't be its own lowest. Rates are Eyring's, with no tunnelling or recrossing. The continuum is that of pure water at 25 °C at every temperature, which is a rough stand-in for a hot or concentrated bath, and its own entropy is counted in the energy. Bringing molecules together costs a gas's entropy here, so a barrier from the separate reactants probably grows too fast with temperature, by roughly 15 kJ/mol in 100 K, and these rates give no reliable activation energy."}, "known_errors": "These calculations missed their check against measurements, in every method. On 31 measured rates of molecules in water, ωB97M-V's barriers are 13 kJ/mol (17%) off on average, which is over a hundredfold in rate. It orders 49 of 53 clearly different pairs of molecules' rates rightly, but its differences are about as far off as the measured ones are large. Against 19 etch rates of Si, Ge and their compounds, each taken as one site's barrier, it's 27 kJ/mol (30%) off, and orders only 16 of 21 clear pairs rightly, so it doesn't predict selectivities. Its 22 activation energies are 30 kJ/mol (51%) too low on average. No molecule tested an oxidation, fluoride's attack on Si, or any bond of Si or Ge but Si–O, and nothing tested HfO₂, ZrO₂, a low-k film or any III–V compound but AlN. In our own tests, three new searches in place of the one, with an earlier and less thorough way of following them up, moved 102 barriers by 4 kJ/mol (6%) on average, 13 of them by over 10, and by at most 26. Converging and vibrating the structures again in a triple-zeta basis on every atom moved 21 smaller cases' barriers by 1.2 kJ/mol (1.4%) on average, and by at most 4. The forces leave out the grid's response. Adding it, on a finer grid, moved 34 structures' free energies by 0.3 kJ/mol on average (0.4% of a typical barrier), and by at most 3.", "separate_reactants": {"about": "The zero of every level is the cluster alone at 1 mol/L, and the etchant together with its waters at 1 mol/L, each in the continuum.", "cluster": {"centre": "Ge2", "centre's_charge": 0.59, "centre's_neighbours": [{"atoms": "Ge2–O1", "group": "OH, which leaves", "length_ang": 1.845, "bond_order": 0.73, "charge": -0.89, "hydrogen_bonds_accepted": 0}, {"atoms": "Ge2–Ge3", "group": "GeH₃", "length_ang": 2.444, "bond_order": 0.96, "charge": 0.25, "angle_from_the_leaving_atom": 108}, {"atoms": "Ge2–Ge4", "group": "GeH₃", "length_ang": 2.443, "bond_order": 0.96, "charge": 0.25, "angle_from_the_leaving_atom": 108}, {"atoms": "Ge2–H6", "group": "H", "length_ang": 1.544, "bond_order": 0.95, "charge": -0.09, "angle_from_the_leaving_atom": 101}], "highest_filled_eV": -9.004, "lowest_empty_eV": 1.026}, "etchant_with_its_waters": {"molecules": "H₃PO₄ + 3 H₂O", "highest_filled_eV": -11.023, "imaginary_modes_counted_as_real_per_cm": ["14i"]}}, "mechanism": "associative: the centre takes a new group, and the bond breaks afterwards", "lowest_path_found": [{"point": "the reactants' complex", "molecules": "H₃PO₄ + Ge₃H₈O + 3 H₂O", "free_energy_at_25_C_kJ_per_mol": {"ωB97M-V": 13.9, "PBE0-D3(BJ)": 8.0, "r²SCAN-D4": 9.3, "LC-ωPBE-D3(BJ)": 11.3, "ωB97M-V in C-PCM": 19.0}, "energy_without_thermal_terms_by_ωB97M-V_kJ_per_mol": -50.3, "centre": "Ge2", "centre's_charge": 0.56, "centre's_neighbours": [{"atoms": "Ge2–O4", "group": "OH, which leaves", "length_ang": 1.877, "bond_order": 0.67, "charge": -0.78, "hydrogen_bonds_accepted": 2}, {"atoms": "Ge2–Ge1", "group": "GeH₃", "length_ang": 2.446, "bond_order": 0.96, "charge": 0.27, "angle_from_the_leaving_atom": 106}, {"atoms": "Ge2–Ge3", "group": "GeH₃", "length_ang": 2.44, "bond_order": 0.97, "charge": 0.28, "angle_from_the_leaving_atom": 105}, {"atoms": "Ge2–H16", "group": "H", "length_ang": 1.545, "bond_order": 0.95, "charge": -0.08, "angle_from_the_leaving_atom": 103}], "imaginary_modes_counted_as_real_per_cm": ["17i"]}, {"point": "held point 1", "what": "No clearly lower saddle was found for this part, in which Ge2–O7 forms. So B3LYP-D4 held that bond at a series of lengths, and relaxed each structure from its neighbour, starting from an arrangement that the learned potential had searched for. This is that scan's highest point.", "scan's_lengths_ang": [2.07, 2.23, 2.38, 2.54, 2.7, 2.86, 3.02, 3.19, 3.35, 3.51], "scan's_B3LYP-D4_energies_above_a_minimum_with_the_bond_whole_kJ_per_mol": [10.7, 11.7, 14.5, 17.9, 21.5, 25.0, 27.8, 30.1, 31.5, 32.6], "free_energy_at_25_C_kJ_per_mol": {"ωB97M-V": 50.0, "PBE0-D3(BJ)": 50.1, "r²SCAN-D4": 52.7, "LC-ωPBE-D3(BJ)": 47.8, "ωB97M-V in C-PCM": 72.0}, "energy_without_thermal_terms_by_ωB97M-V_kJ_per_mol": -7.8, "centre": "Ge2", "centre's_charge": 0.52, "centre's_neighbours": [{"atoms": "Ge2–O4", "group": "OH₂, which leaves", "length_ang": 1.943, "bond_order": 0.56, "charge": -0.68, "hydrogen_bonds_accepted": 0}, {"atoms": "Ge2–Ge1", "group": "GeH₃", "length_ang": 2.438, "bond_order": 0.98, "charge": 0.31, "angle_from_the_leaving_atom": 102}, {"atoms": "Ge2–Ge3", "group": "GeH₃", "length_ang": 2.442, "bond_order": 0.97, "charge": 0.28, "angle_from_the_leaving_atom": 102}, {"atoms": "Ge2–O7", "group": "O(P)", "length_ang": 3.508, "bond_order": 0, "charge": -1.12, "hydrogen_bonds_accepted": 0, "angle_from_the_leaving_atom": 158}, {"atoms": "Ge2–H16", "group": "H", "length_ang": 1.532, "bond_order": 0.96, "charge": -0.05, "angle_from_the_leaving_atom": 98}]}, {"point": "intermediate 1", "what": "an adduct", "molecules": "Ge₃H₁₁PO₅ + 3 H₂O", "free_energy_at_25_C_kJ_per_mol": {"ωB97M-V": 5.5, "PBE0-D3(BJ)": 11.1, "r²SCAN-D4": 12.6, "LC-ωPBE-D3(BJ)": 6.6, "ωB97M-V in C-PCM": 4.2}, "energy_without_thermal_terms_by_ωB97M-V_kJ_per_mol": -48.3, "centre": "Ge2", "centre's_charge": 0.51, "centre's_neighbours": [{"atoms": "Ge2–O4", "group": "OH₂, which leaves", "length_ang": 2.52, "bond_order": 0.16, "charge": -0.76, "hydrogen_bonds_accepted": 0}, {"atoms": "Ge2–Ge1", "group": "GeH₃", "length_ang": 2.431, "bond_order": 0.97, "charge": 0.3, "angle_from_the_leaving_atom": 88}, {"atoms": "Ge2–Ge3", "group": "GeH₃", "length_ang": 2.436, "bond_order": 0.97, "charge": 0.29, "angle_from_the_leaving_atom": 86}, {"atoms": "Ge2–O7", "group": "O(P)", "length_ang": 1.974, "bond_order": 0.49, "charge": -0.97, "hydrogen_bonds_accepted": 0, "angle_from_the_leaving_atom": 173}, {"atoms": "Ge2–H16", "group": "H", "length_ang": 1.534, "bond_order": 0.94, "charge": -0.08, "angle_from_the_leaving_atom": 77}]}, {"point": "held point 2", "what": "No lower saddle was found for this part, in which Ge2–O4 breaks. In its place this is the structure relaxed with Ge2–O4 held apart, from which DFT falls to the bonded side when it's let go.", "force_left_on_that_bond_eV_per_ang": 0.05, "free_energy_at_25_C_kJ_per_mol": {"ωB97M-V": 13.1, "PBE0-D3(BJ)": 16.1, "r²SCAN-D4": 20.0, "LC-ωPBE-D3(BJ)": 11.2, "ωB97M-V in C-PCM": 21.6}, "energy_without_thermal_terms_by_ωB97M-V_kJ_per_mol": -41.4, "centre": "Ge2", "centre's_charge": 0.52, "centre's_neighbours": [{"atoms": "Ge2–O4", "group": "OH₂, which leaves", "length_ang": 3.458, "bond_order": 0, "charge": -0.84, "hydrogen_bonds_accepted": 0}, {"atoms": "Ge2–Ge1", "group": "GeH₃", "length_ang": 2.435, "bond_order": 0.97, "charge": 0.3, "angle_from_the_leaving_atom": 88}, {"atoms": "Ge2–Ge3", "group": "GeH₃", "length_ang": 2.438, "bond_order": 0.97, "charge": 0.28, "angle_from_the_leaving_atom": 79}, {"atoms": "Ge2–O7", "group": "O(P)", "length_ang": 1.898, "bond_order": 0.6, "charge": -0.94, "hydrogen_bonds_accepted": 0, "angle_from_the_leaving_atom": 168}, {"atoms": "Ge2–H16", "group": "H", "length_ang": 1.539, "bond_order": 0.94, "charge": -0.07, "angle_from_the_leaving_atom": 68}]}, {"point": "the products' complex", "molecules": "Ge₃H₉PO₄ + 4 H₂O", "free_energy_at_25_C_kJ_per_mol": {"ωB97M-V": -5.5, "PBE0-D3(BJ)": -11.9, "r²SCAN-D4": -7.8, "LC-ωPBE-D3(BJ)": -8.2, "ωB97M-V in C-PCM": 0.3}, "energy_without_thermal_terms_by_ωB97M-V_kJ_per_mol": -72.9, "centre": "Ge2", "centre's_charge": 0.56, "centre's_neighbours": [{"atoms": "Ge2–O4", "group": "OH₂, which leaves", "length_ang": 4.925, "bond_order": 0, "charge": -0.78, "hydrogen_bonds_accepted": 1}, {"atoms": "Ge2–Ge1", "group": "GeH₃", "length_ang": 2.441, "bond_order": 0.97, "charge": 0.28}, {"atoms": "Ge2–Ge3", "group": "GeH₃", "length_ang": 2.441, "bond_order": 0.97, "charge": 0.28}, {"atoms": "Ge2–O9", "group": "O(P)", "length_ang": 1.879, "bond_order": 0.62, "charge": -0.94, "hydrogen_bonds_accepted": 0}, {"atoms": "Ge2–H16", "group": "H", "length_ang": 1.542, "bond_order": 0.95, "charge": -0.07}], "imaginary_modes_counted_as_real_per_cm": ["8i"]}], "barrier": {"at_25_C_kJ_per_mol": {"ωB97M-V": 50.0, "PBE0-D3(BJ)": 50.1, "r²SCAN-D4": 52.7, "LC-ωPBE-D3(BJ)": 47.8, "ωB97M-V in C-PCM": 72.0}, "range_over_the_methods_kJ_per_mol": 24.2, "that_range_as_percent_of_ωB97M-V's_barrier": 48, "by_ωB97M-V_it_runs": "from the separate reactants to held point 1", "its_parts_by_ωB97M-V_kJ_per_mol": {"energy_in_a_vacuum": -0.1, "the_continuum": -7.7, "zero_point_energy": 4.9, "thermal_enthalpy": 2.0, "minus_T_times_entropy": 51.0}, "the_same_rise_by_the_structures'_B3LYP-D4_kJ_per_mol": 45.5}, "rates": [{"celsius": 25, "barrier_by_ωB97M-V_kJ_per_mol": 50.0, "log10_of_the_rate_per_second_with_1_mol_per_L_of_etchant": {"ωB97M-V": 4.0, "PBE0-D3(BJ)": 4.0, "r²SCAN-D4": 3.6, "LC-ωPBE-D3(BJ)": 4.4, "ωB97M-V in C-PCM": 0.2}, "log10_of_the_dilute_rate_constant_from_the_separate_reactants_by_ωB97M-V_L_per_mol_s": 4.0}, {"celsius": 80, "barrier_by_ωB97M-V_kJ_per_mol": 60.3, "log10_of_the_rate_per_second_with_1_mol_per_L_of_etchant": {"ωB97M-V": 3.9, "PBE0-D3(BJ)": 3.9, "r²SCAN-D4": 3.6, "LC-ωPBE-D3(BJ)": 4.3, "ωB97M-V in C-PCM": 0.7}}, {"celsius": 160, "barrier_by_ωB97M-V_kJ_per_mol": 75.3, "log10_of_the_rate_per_second_with_1_mol_per_L_of_etchant": {"ωB97M-V": 3.9, "PBE0-D3(BJ)": 3.9, "r²SCAN-D4": 3.6, "LC-ωPBE-D3(BJ)": 4.1, "ωB97M-V in C-PCM": 1.2}}], "another_path": {"mechanism": "direct: no adduct of the new group was found to lie on the path", "points": ["the reactants' complex", {"point": "held point 3", "what": "No lower saddle was found for this part, in which Ge2–O9 forms and Ge2–O4 breaks. In its place this is the structure relaxed with Ge2–O9 held apart, from which DFT falls to the bonded side when it's let go.", "force_left_on_that_bond_eV_per_ang": 0.08, "free_energy_at_25_C_kJ_per_mol": {"ωB97M-V": 56.7, "PBE0-D3(BJ)": 56.9, "r²SCAN-D4": 56.7, "LC-ωPBE-D3(BJ)": 56.2, "ωB97M-V in C-PCM": 74.9}, "energy_without_thermal_terms_by_ωB97M-V_kJ_per_mol": -8.0, "centre": "Ge2", "centre's_charge": 0.52, "centre's_neighbours": [{"atoms": "Ge2–O4", "group": "OH₂, which leaves", "length_ang": 1.966, "bond_order": 0.54, "charge": -0.67, "hydrogen_bonds_accepted": 0}, {"atoms": "Ge2–Ge1", "group": "GeH₃", "length_ang": 2.438, "bond_order": 0.97, "charge": 0.32, "angle_from_the_leaving_atom": 103}, {"atoms": "Ge2–Ge3", "group": "GeH₃", "length_ang": 2.441, "bond_order": 0.97, "charge": 0.29, "angle_from_the_leaving_atom": 102}, {"atoms": "Ge2–O9", "group": "O(P)", "length_ang": 3.457, "bond_order": 0, "charge": -1.13, "hydrogen_bonds_accepted": 0, "angle_from_the_leaving_atom": 162}, {"atoms": "Ge2–H16", "group": "H", "length_ang": 1.533, "bond_order": 0.95, "charge": -0.06, "angle_from_the_leaving_atom": 95}]}, "the products' complex"], "barrier_at_25_C_kJ_per_mol": {"ωB97M-V": 56.7, "PBE0-D3(BJ)": 56.9, "r²SCAN-D4": 56.7, "LC-ωPBE-D3(BJ)": 56.2, "ωB97M-V in C-PCM": 74.9}}, "net_reaction": {"about": "That bond's reaction with the neutral reagent, between separate molecules in the continuum with no explicit water, each at 1 mol/L but for water, which is pure. Against eight measured equilibria, ωB97M-V's net reactions are 28 kJ/mol (109%) too favourable for the four in which HF replaces a borate's OH, and 6 (47%) off on average for the rest.", "smiles": "O=P(O)(O)O + [OH][GeH]([GeH3])[GeH3] >> O + O=P(O)(O)[O][GeH]([GeH3])[GeH3]", "free_energy_at_25_C_kJ_per_mol": {"ωB97M-V": -14.9, "PBE0-D3(BJ)": -13.5, "r²SCAN-D4": -8.7, "LC-ωPBE-D3(BJ)": -17.8, "CCSD(T)": -14.2, "ωB97M-V in C-PCM": -3.6}, "energy_without_thermal_terms_by_ωB97M-V_kJ_per_mol": -38.3}, "other_saddles_or_held_points": {"about": "These are the structures' own B3LYP-D4 energies, with no thermal terms, above the reactants' complex. None is on the paths above.", "list": [{"between": ["the products' complex", "an adduct"], "is_a_saddle": true, "energy_kJ_per_mol": 32.2, "changing_bonds_ang": ["Ge–O 2.59", "O–H 1.19", "O–H 1.23"]}, {"between": ["the reactants' complex", "an adduct"], "is_a_saddle": true, "energy_kJ_per_mol": 46.7, "changing_bonds_ang": ["Ge–O 3.04", "O–H 1.57", "O–H 1.47", "O–H 1.02", "O–H 1.22", "O–H 1.20", "O–H 1.04"]}]}, "starts_in_the_search": 9527, "doubts": ["Some of these results are doubtful; see the notes after them."], "series": ["Ge–OH, with H or GeH₃ on the centre, in which what changes is the number of GeH₃ groups on the centre", "GeH(GeH₃)₂–OH with each etchant"], "structures_ang": {"the separate cluster": ["O 2.057 -0.289 0.924", "Ge 0.764 0.193 -0.300", "Ge -0.419 -1.825 -1.007", "Ge -0.672 1.883 0.724", "H 1.656 -0.690 1.712", "H 1.636 0.779 -1.431", "H -1.472 -1.474 -2.078", "H 0.562 -2.861 -1.594", "H -1.140 -2.458 0.201", "H -1.389 1.284 1.951", "H 0.155 3.101 1.184", "H -1.737 2.357 -0.285"], "the reactants' complex": ["Ge 1.486 2.146 -1.145", "Ge 0.814 0.231 -2.511", "Ge 1.872 -1.913 -2.021", "O -1.009 -0.053 -2.167", "O 0.326 -0.467 1.297", "P -1.238 -0.604 1.364", "O -1.820 -0.281 2.693", "O -1.853 0.338 0.262", "O -1.517 -2.090 0.958", "O 1.350 1.511 2.605", "O -1.655 -2.612 -1.555", "O -0.878 1.840 4.112", "H 1.999 3.285 -2.050", "H 0.277 2.650 -0.337", "H 2.610 1.742 -0.174", "H 0.836 0.559 -4.021", "H 1.483 -2.409 -0.620", "H 3.399 -1.719 -2.086", "H 1.453 -2.961 -3.070", "H -2.564 -2.824 -1.821", "H 1.482 2.290 2.042", "H -1.575 0.432 -2.789", "H -1.508 0.216 -0.685", "H 0.604 1.746 3.216", "H 0.733 0.341 1.772", "H -1.472 -1.714 -1.930", "H -1.575 -2.315 -0.041", "H -1.284 1.057 3.662", "H -0.778 1.580 5.040"], "held point 1": ["Ge -0.512 -3.433 -0.548", "Ge -0.221 -1.120 0.166", "Ge 1.603 0.134 -0.866", "O 0.410 -1.341 1.991", "O -0.646 2.582 -2.400", "P -2.012 1.778 -2.078", "O -1.908 0.361 -2.530", "O -2.328 2.109 -0.650", "O -3.114 2.461 -3.049", "O -0.624 2.719 1.341", "O 2.622 -2.712 1.831", "O 0.674 1.002 2.961", "H -1.598 -4.116 0.302", "H -0.919 -3.446 -2.031", "H 0.829 -4.168 -0.369", "H -1.510 -0.357 0.491", "H 2.910 -0.570 -0.448", "H 1.628 1.589 -0.375", "H 1.468 0.088 -2.397", "H 2.376 -3.529 1.366", "H -0.249 2.344 -3.255", "H 1.282 -1.858 2.007", "H 0.187 1.618 2.347", "H 1.600 1.291 2.934", "H -1.231 2.461 0.597", "H 3.167 -2.225 1.190", "H -3.331 3.377 -2.808", "H -1.115 3.379 1.852", "H 0.561 -0.419 2.430"], "intermediate 1": ["Ge -0.172 -2.546 -1.778", "Ge 0.320 -0.723 -0.247", "Ge 2.620 -0.016 0.135", "O 0.752 -2.465 1.520", "O -0.733 3.019 -2.354", "P -0.769 2.093 -1.052", "O -0.192 0.730 -1.481", "O -0.101 2.736 0.114", "O -2.311 1.937 -0.797", "O 0.121 1.844 2.698", "O -3.484 -0.047 -2.015", "O 0.969 -0.641 3.526", "H 0.478 -3.856 -1.302", "H -1.700 -2.743 -1.872", "H 0.366 -2.185 -3.176", "H -0.736 -0.416 0.822", "H 2.711 0.989 1.297", "H 3.137 0.658 -1.152", "H 3.501 -1.238 0.454", "H -3.604 0.114 -2.965", "H 0.162 3.279 -2.634", "H 1.606 -2.906 1.393", "H 1.886 -0.502 3.807", "H 0.027 2.109 1.750", "H -0.735 2.052 3.101", "H -2.916 -0.835 -1.969", "H -2.762 1.182 -1.301", "H 0.674 0.239 3.180", "H 0.881 -1.862 2.298"], "held point 2": ["Ge -0.165 -2.509 -1.870", "Ge 0.298 -0.633 -0.388", "Ge 2.626 -0.122 0.120", "O 0.973 -2.917 2.120", "O -0.828 3.105 -2.311", "P -0.822 2.182 -1.013", "O -0.220 0.830 -1.481", "O -0.133 2.812 0.143", "O -2.348 1.974 -0.728", "O -0.115 1.820 2.700", "O -3.502 0.046 -2.019", "O 1.200 -0.483 3.429", "H 0.227 -3.828 -1.180", "H -1.667 -2.539 -2.216", "H 0.650 -2.342 -3.166", "H -0.683 -0.516 0.792", "H 2.727 1.092 1.060", "H 3.333 0.202 -1.211", "H 3.302 -1.343 0.768", "H -3.641 0.257 -2.957", "H 0.053 3.402 -2.601", "H 1.710 -2.937 1.491", "H 2.137 -0.238 3.446", "H -0.127 2.137 1.764", "H -1.049 1.744 2.946", "H -2.914 -0.728 -2.025", "H -2.802 1.235 -1.260", "H 0.735 0.327 3.102", "H 1.044 -2.030 2.546"], "the products' complex": ["Ge -0.083 -1.184 -2.728", "Ge -0.003 1.112 -1.901", "Ge -2.079 2.063 -1.038", "O 0.543 -3.177 0.457", "O 0.160 -0.537 1.017", "P 1.293 0.434 0.869", "O 2.713 -0.212 1.009", "O 1.343 1.527 1.988", "O 1.258 1.164 -0.508", "O -0.922 2.510 2.694", "O -2.048 0.051 2.494", "O 3.033 -2.410 -0.291", "H 1.330 -1.794 -2.721", "H -1.027 -2.036 -1.863", "H -0.617 -1.151 -4.174", "H 0.714 2.063 -2.881", "H -2.846 1.020 -0.210", "H -1.771 3.295 -0.166", "H -2.944 2.495 -2.238", "H -0.020 -3.400 -0.301", "H 0.325 -2.235 0.662", "H 2.869 -1.061 0.456", "H 0.445 1.955 2.242", "H -1.280 3.084 1.998", "H -1.471 1.682 2.656", "H -2.814 0.043 1.899", "H -1.286 -0.229 1.930", "H 3.038 -2.256 -1.249", "H 2.146 -2.816 -0.101"], "held point 3": ["Ge 1.501 -1.809 -3.142", "Ge 0.243 -1.194 -1.146", "Ge 0.615 -2.454 0.911", "O -1.590 -1.730 -1.614", "O 1.371 2.580 -0.047", "P 2.059 1.503 0.914", "O 3.092 2.369 1.820", "O 1.023 0.892 1.820", "O 2.922 0.615 0.079", "O -1.051 3.435 0.647", "O -3.086 -0.793 0.159", "O -1.612 0.927 1.619", "H 1.327 -3.318 -3.383", "H 2.984 -1.485 -2.897", "H 0.976 -1.017 -4.352", "H -0.082 0.297 -1.010", "H 0.380 -3.939 0.568", "H 2.059 -2.261 1.397", "H -0.386 -2.014 1.991", "H -1.722 -2.691 -1.700", "H 0.472 2.920 0.242", "H 2.651 2.937 2.474", "H -0.615 0.839 1.683", "H -1.430 2.587 0.984", "H -1.570 3.655 -0.141", "H -3.804 -0.257 -0.214", "H -2.271 -1.367 -0.893", "H -2.528 -0.162 0.695", "H -1.929 0.934 2.535"]}, "notes_on_the_results": {"doubts": ["The highest point of the climb is held point 1, and no saddle, so the barrier is only a rough one."]}, "run_times": ["search by a learned potential (OrbMol-v2) plus a model of solvation (29 atoms): 811 s on 32 vCPUs (AMD EPYC).", "convergence of saddles, with the descents to their ends, by B3LYP-D4 in C-PCM water, in PySCF, 5 runs (29 atoms): 591 to 1,538 s each on 16 vCPUs (AMD EPYC).", "relaxation of the lowest candidates by B3LYP-D4 in C-PCM water, in PySCF, 5 runs (29 atoms): 56 to 1,009 s each on 16 vCPUs (AMD EPYC).", "vibrations by B3LYP-D4 in C-PCM water, in PySCF, 7 runs (29 atoms): 963 to 1,392 s each on 32 vCPUs (AMD EPYC, Intel Xeon).", "def2-TZVPD single points in PySCF, in four functionals in SMD water, and in ωB97M-V also in C-PCM and a vacuum, 8 runs (29 atoms): 732 to 1,099 s each on 8 vCPUs (AMD EPYC, Intel Xeon).", "search by a learned potential (OrbMol-v2) plus a model of solvation, 6 runs (12 to 29 atoms): 18 to 1,070 s each on 16 vCPUs (AMD EPYC, Intel Xeon).", "relaxed scan of a bond by B3LYP-D4 in C-PCM water, in PySCF (29 atoms): 876 s on 16 vCPUs (AMD EPYC).", "relaxation of the lowest candidates by B3LYP-D4 in C-PCM water, in PySCF, 5 runs (3 to 17 atoms): 17 to 276 s each on 4 vCPUs (AMD EPYC, Intel Xeon).", "vibrations by B3LYP-D4 in C-PCM water, in PySCF, 4 runs (12 to 17 atoms): 212 to 503 s each on 16 vCPUs (AMD EPYC).", "def2-TZVPD single points in PySCF, in four functionals in SMD water, and in ωB97M-V also in C-PCM and a vacuum, 6 runs (3 to 17 atoms): 18 to 401 s each on 4 vCPUs (AMD EPYC, Intel Xeon).", "search by a learned potential (OrbMol-v2) plus a model of solvation, 2 runs (3 to 8 atoms): 10 to 161 s each on 4 vCPUs (AMD EPYC).", "vibrations by B3LYP-D4 in C-PCM water, in PySCF, 2 runs (3 to 8 atoms): 7 to 79 s each on 4 vCPUs (AMD EPYC).", "relaxation of the lowest candidates by B3LYP-D4 in C-PCM water, in PySCF (17 atoms): 309 s on 8 vCPUs (AMD EPYC)."]}